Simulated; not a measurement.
{"fragment": "SiCl4", "formula": "SiCl4", "face": "tetragonal WSi₂(112)", "about": "Part of a network of reactions for the thermal atomic layer deposition of WSi2 on itself. The slab was cut from the crystal at rev-vdW-DF2's lattice (a = 3.226, c = 7.858 Å), and is 8.4 Å thick, with its lowest 57% of atoms held and Si outermost. In rev-vdW-DF2 it had the lowest surface energy of 19 endings of 9 low-index faces that aren't polar, each in its smallest cell, at chemical potentials midway between those of the film's equilibria with its two neighbouring solids. In rev-vdW-DF2's tests of this slab with Cl, CO and an adatom, a finer k-mesh than the energies' moved an energy of adsorption by up to 0.005 eV (0.3%), a wider cell (where the site was the same) by 0.04 eV (2.4%), and more held layers by 0.09 eV (5.5%), where the percentages are of those energies' mean size. Its outer atoms shift off their symmetric places, in patterns that lie within 0.02 eV a cell of one another. The film is taken to be this form of the crystal, though it may grow in another, or be amorphous.", "method": "Plane-wave PAW DFT. rev-vdW-DF2 made the structures and vibrations, from starts that learned potentials proposed, and r²SCAN+rVV10, optB88-vdW and RPBE are single points on those structures. optB88-vdW is close kin to rev-vdW-DF2, so their agreement shows little, and RPBE has no dispersion, so it binds large fragments too weakly. A star marks what is adsorbed. Each fragment is alone in its cell on a clean face, where a film that grows is crowded and rough. Energies are electronic, with no zero-point energy unless they say so. The slab is W24Si60, with its lowest 48 atoms held, in a cell of 1.24 nm² by 27.5 Å, with a dipole correction. Its k-mesh is 2×2 shifted for structures and 3×3 for energies, which are extrapolated from a Gaussian smearing of 0.2 eV. Each energy had a search for lower electronic states. rev-vdW-DF2's also tested for a magnet, and the other methods have spin only where it found one. Free molecules and solids were relaxed in rev-vdW-DF2 too, in cells and meshes of their own, and each method has one cutoff for them and the slab. Atoms count as bonded within 1.22 times the sum of their covalent radii plus 0.1 Å, and hollows of different stacking aren't told apart. Wavenumbers are with the slab held still, so by the reduced mass the stretch of a bond to one of its atoms is too low, by up to about half where that atom is much the lighter.", "search": "The learned potential PET-MAD relaxed 112 starts, which were made by bringing the free molecule down onto the face, so a form that lies behind a barrier isn't among them. It then tried 96 changes to the lowest. Another learned potential relaxed 144 more starts. DFT relaxed 5 of the proposed structures.", "known_errors": ["Against 9 binding energies of H, O and small molecules on Ru, Rh and Ir, derived from measurements, the mean absolute error was 0.33 eV (29% of the mean size) in rev-vdW-DF2, 0.49 (43%) in r²SCAN+rVV10, 0.33 (29%) in optB88-vdW and 0.29 (25%) in RPBE. In rev-vdW-DF2, all of them were too strong. RPBE's error is mostly that of NH₃ and two alkanes, which it binds too weakly or not at all. In rev-vdW-DF2, 7 differences between them of over 0.2 eV (0.61 on average) were 25% off, and 100% had the right sign. So rev-vdW-DF2 missed our pass mark (0.2 eV and 25%, with differences under 50% off and 85% right in sign). Trends between faces are barely tested. No measured case had a halogen, a precursor or a large ligand, or was on Mo or a compound.", "A random 75 early fragments were searched again, about three times as hard and from another seed. In rev-vdW-DF2 that found a state over 0.1 eV lower (3% of a mean formation energy) in 6 of them, by at most 0.8 eV. The larger ones among them had had about 50 to 65 starts on PET-MAD, where later ones have 112."], "adsorption_energy_eV": {"reaction": "SiCl4(g) → SiCl4*", "rev-vdW-DF2": -0.41, "r²SCAN+rVV10": -0.43, "optB88-vdW": -0.52, "RPBE": 0.23, "range": "0.75 eV, 189% of their mean size (0.11 eV without RPBE)", "signs": "differ, but only by RPBE's"}, "formation_energy_eV": {"reaction": "4 HCl(g) + SiH4(g) → SiCl4* + 4 H2(g)", "rev-vdW-DF2": -3.57, "r²SCAN+rVV10": -3.75, "optB88-vdW": -3.78, "RPBE": -2.52, "range": "1.26 eV, 37% of their mean size (0.21 eV without RPBE)", "signs": "agree"}, "desorption": {"about": "Whole, by detailed balance with an ideal gas, assuming that every collision sticks with no barrier, on 15 sites a nm². It may react sooner. The adsorbate's atoms vibrate harmonically on a rigid slab, with imaginary modes and those under 50 cm⁻¹ raised to that, which understates the entropy of what is loosely bound.", "°C": [200, 300, 400], "rev-vdW-DF2_zero_point_change_on_adsorbing_eV": 0.02, "free_energy_of_adsorption_at_10_Pa_eV": {"rev-vdW-DF2": [0.76, 0.99, 1.22], "r²SCAN+rVV10": [0.75, 0.98, 1.2], "optB88-vdW": [0.66, 0.89, 1.11]}, "log10_rate_constant_per_s": {"rev-vdW-DF2": [11.9, 12.5, 12.9], "r²SCAN+rVV10": [11.8, 12.3, 12.7], "optB88-vdW": [10.8, 11.5, 12.0], "range": [1.1, 1.0, 0.9]}, "unbound_at_this_structure_or_too_weakly_bound_for_a_rate_in": ["RPBE"]}, "in_rev-vdW-DF2": {"bonded": "no bond to the slab", "bonds_to_the_slab_Å": "none, and the nearest contact is 3.69 Å", "own_bonds_Å": {"Cl1–Si2": 2.04, "Si2–Cl3": 2.04, "Si2–Cl4": 2.04, "Si2–Cl5": 2.03}, "bader_charge_e": -0.04, "bader_charges_e": {"Cl1": -0.73, "Si2": 2.86, "Cl3": -0.73, "Cl4": -0.73, "Cl5": -0.71}, "work_function_eV": {"clean": 4.63, "with_it": 4.54}, "largest_move_of_a_slab_atom_Å": 0.04, "wavenumbers_cm-1": "5 17 19 32 34 36 139 140 205 206 207 393 577 578 594", "structure_Å": "Cl1 0.00 0.00 3.33; Si2 -1.26 1.55 3.75; Cl3 -0.44 3.29 3.07; Cl4 -3.05 1.25 2.83; Cl5 -1.53 1.67 5.76"}, "run_times": ["a search for a fragment's poses with the learned potential PET-MAD (89 atoms): 364 s on 16 vCPUs (AMD EPYC).", "relaxations with a learned potential, and not DFT (89 atoms): 13 s on one shared H100.", "rev-vdW-DF2 relaxation of a slab, 6 runs (84 to 89 atoms): 26 to 297 s each on 16 vCPUs (AMD EPYC).", "rev-vdW-DF2 single point on a slab, with a search for lower electronic states, 3 runs (84 to 89 atoms): 15 to 368 s each on 16 vCPUs (AMD EPYC).", "r²SCAN+rVV10 single point on a slab, with a search for lower electronic states, 2 runs (84 to 89 atoms): 90 to 158 s each on 16 vCPUs (AMD EPYC).", "optB88-vdW single point on a slab, with a search for lower electronic states, 2 runs (84 to 89 atoms): 30 to 59 s each on 16 vCPUs (AMD EPYC).", "RPBE single point on a slab, with a search for lower electronic states, 2 runs (84 to 89 atoms): 39 to 46 s each on 16 vCPUs (AMD EPYC, Intel Xeon).", "rev-vdW-DF2 force constants of an adsorbate by finite differences in the DFT code (89 atoms): 443 s on 16 vCPUs (AMD EPYC)."]}